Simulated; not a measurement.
{"material": "amorphous Ta₇₉Ti₁₁Lu₁₀ oxide", "family": "amorphous high-κ oxides", "design": {"base": "Ta", "second": "Ti", "second_percent": 11, "third": "Lu", "third_percent": 10, "fourth": null, "fourth_percent": 0, "nitrogen": 0}, "nominal_atomic_percent": {"Lu": 2.99, "O": 70.1, "Ta": 23.62, "Ti": 3.29}, "method": "One cell of this glass, which learned potentials quenched from the melt and DFT then relaxed. One cell's values scatter about the glass's. Springs kept the hot anions from pairing. So fast a quench leaves more disorder than a real glass has, and the composition may really crystallise or unmix. VASP then calculated the cells in r²SCAN+rVV10 at one k-point, without spin. A cell counts as relaxed if no force is over 0.15 eV/Å. A learned potential proposes how the ions follow a strain or a field, and directions in which it slides are pinned. That can leave one cell's modulus a fifth too high. The moduli are Voigt's averages, an upper bound. Neighbours are counted within 1.32 times the cation's usual distance to its three nearest anions, and their means are over the cations. The mean bond length averages each kind of bond's median. The formation energy is from the elements' crystals and molecules, whose runs had their own cutoff and k-meshes, with no correction. The electrons' responses are plain r²SCAN's. The spectrum is of independent electrons on a finer mesh, with the empty bands raised by HSE06's shift. Tauc's line is fitted where α is 30,000 to 200,000 per cm, and no gap is given where it ends well below the cells' lowest transitions. The index is at 633 nm, from ε∞ in a finite field, with that spectrum's dispersion.", "check_against_measurements": {"summary": "Against measurements on dense films and bulk glasses of oxides and oxynitrides, this method's mean error, and its root-mean-square error in a change, were: density 1% low and 5% (45 cases); Young's modulus 18% low and 21% (29 cases); index 1% high and 3% (34 cases); dielectric constant κ 3% low and 37% (76 cases); Tauc gap 13% low and 23% (31 cases, and 1 with no value). Over amorphous materials of all sorts, they were 1% high and 2% for 50 bond lengths, and 1% high and 13% for 53 coordination numbers. No formation energy or thermal conductivity was compared.", "properties": {"density": {"bar": "met", "least_change_taken_as_resolved": "12%"}, "Young's modulus": {"bar": "missed, with an error in a change of 21% (23% among films), against a bar of 11% and 64% for predicting no change", "least_change_taken_as_resolved": "26%"}, "refractive index": {"bar": "missed, with an error in a change of 4.1% among films, against a bar of 3.5% and 19% for predicting no change", "least_change_taken_as_resolved": "7%"}, "dielectric constant κ": {"bar": "missed, with an error in a change of 37% (45% among films), against a bar of 15% and 90% for predicting no change", "least_change_taken_as_resolved": "57%"}, "Tauc gap": {"bar": "missed, with an error in a change of 23%, against a bar of 9% and 39% for predicting no change", "least_change_taken_as_resolved": "26%"}, "mean bond length": {"bar": "missed, with an error in a change of 2.7% among films, against a bar of 2% and 22% for predicting no change", "least_change_taken_as_resolved": "4%"}, "mean coordination number": {"bar": "missed, with an error in a change of 13% (15% among films), against a bar of 10% and 69% for predicting no change", "least_change_taken_as_resolved": "17%"}}}, "atoms_in_the_cell": {"Lu": 3, "O": 70, "Ta": 23, "Ti": 4}, "density_g_per_cm3": 7.704, "youngs_modulus_gpa": 118.434, "mean_coordination": 5.867, "mean_bond_length_angstrom": 1.993, "formation_energy_ev_per_atom": -3.143, "static_dielectric_constant": 23.821, "refractive_index": 2.181, "tauc_gap_ev": 4.345, "bulk_modulus_gpa": 96.629, "shear_modulus_gpa": 45.702, "electronic_dielectric_constant": 4.552, "hse06_gap_between_levels_at_gamma_ev": 4.372, "failures": [], "structure_from_the_learned_potential": {"cubic_cell_side_angstrom": 11.053, "positions_angstrom": {"Lu": [[9.536, 0.338, 10.205], [4.407, 7.026, 3.062], [1.687, 0.939, 9.245]], "O": [[9.601, 10.286, 6.347], [3.223, 6.619, 1.325], [6.042, 3.275, 6.148], [2.067, 2.176, 5.206], [4.501, 1.148, 5.909], [7.047, 10.775, 5.685], [10.739, 6.953, 4.507], [4.621, 5.11, 10.765], [3.619, 9.575, 6.053], [8.475, 10.901, 8.353], [1.723, 0.328, 7.17], [7.24, 9.236, 1.964], [0.173, 5.48, 2.245], [5.96, 0.94, 8.168], [0.344, 1.276, 10.997], [7.342, 1.905, 3.365], [5.071, 8.474, 0.45], [1.706, 2.903, 2.393], [4.441, 4.69, 8.127], [1.099, 4.557, 4.863], [3.019, 5.188, 3.394], [5.942, 9.093, 7.343], [10.909, 8.201, 7.111], [0.025, 4.251, 10.587], [6.079, 3.121, 1.292], [0.34, 10.187, 9.451], [10.11, 2.698, 1.659], [4.13, 6.767, 6.408], [3.704, 9.107, 2.422], [0.252, 9.186, 2.06], [4.4, 2.478, 3.333], [8.031, 8.115, 8.713], [3.636, 0.026, 9.95], [10.529, 1.383, 8.553], [8.317, 4.871, 1.227], [9.262, 7.4, 1.962], [0.685, 9.532, 4.662], [6.422, 10.073, 10.008], [0.91, 5.178, 7.54], [6.062, 8.25, 4.306], [9.315, 3.911, 3.679], [10.923, 2.755, 6.602], [2.449, 8.504, 8.134], [3.42, 4.101, 5.733], [6.801, 5.982, 7.075], [2.382, 2.945, 8.188], [5.886, 5.987, 1.92], [4.918, 2.553, 9.873], [9.409, 5.597, 8.682], [4.698, 7.394, 9.105], [7.623, 1.412, 10.58], [8.92, 9.355, 3.9], [2.198, 7.662, 3.699], [9.97, 1.309, 4.768], [5.607, 5.718, 4.697], [0.219, 7.294, 9.783], [5.187, 0.498, 0.911], [9.334, 0.277, 2.106], [2.292, 5.605, 9.807], [8.14, 6.2, 4.07], [8.301, 8.091, 6.042], [2.492, 0.055, 3.905], [5.729, 10.992, 3.373], [2.374, 2.884, 10.754], [8.886, 9.459, 0.085], [8.178, 2.011, 6.769], [7.174, 6.874, 10.692], [2.614, 8.629, 10.713], [7.028, 4.641, 9.722], [2.196, 10.728, 1.356]], "Ta": [[0.666, 2.891, 0.75], [1.474, 3.57, 6.589], [10.284, 8.687, 5.385], [7.794, 9.443, 7.384], [3.674, 10.024, 0.488], [2.895, 0.206, 5.75], [1.924, 9.57, 2.986], [5.025, 4.851, 6.35], [7.636, 6.143, 8.825], [6.444, 4.831, 0.632], [6.324, 1.392, 6.458], [3.629, 3.848, 9.638], [9.218, 2.054, 3.261], [5.946, 0.92, 10.157], [6.962, 8.707, 0.128], [1.179, 6.053, 3.71], [9.78, 1.13, 6.844], [2.83, 3.323, 3.83], [3.476, 6.924, 10.622], [0.222, 5.539, 9.243], [9.259, 5.622, 2.618], [9.435, 9.414, 1.988], [4.196, 8.247, 7.442]], "Ti": [[0.747, 8.684, 8.659], [6.907, 9.815, 3.9], [5.755, 1.62, 2.446], [7.013, 6.853, 5.201]]}}, "structure_relaxed_by_dft": {"cubic_cell_side_angstrom": 10.894, "positions_angstrom": {"Lu": [[9.364, 0.306, 10.286], [4.636, 7.075, 3.039], [1.604, 0.986, 9.011]], "O": [[9.47, 10.177, 6.413], [2.333, 6.505, 1.394], [5.951, 3.233, 6.087], [1.994, 2.28, 5.028], [4.226, 1.042, 6.054], [6.882, 10.53, 5.691], [0.044, 7.08, 4.377], [4.44, 5.061, 10.789], [3.402, 9.454, 5.707], [8.162, 10.484, 8.596], [1.182, 0.566, 6.828], [7.013, 9.116, 1.896], [0.015, 5.292, 2.213], [5.895, 0.931, 8.139], [0.362, 1.303, 10.819], [7.334, 1.026, 3.212], [4.807, 7.819, 0.579], [2.083, 3.067, 2.127], [4.542, 4.71, 8.045], [1.247, 4.675, 4.526], [3.292, 5.266, 3.313], [5.757, 8.965, 7.28], [0.23, 8.166, 7.098], [10.871, 4.172, 10.373], [6.096, 2.969, 1.462], [0.265, 10.087, 9.389], [10.333, 2.603, 1.901], [4.021, 6.729, 6.225], [3.779, 9.115, 2.304], [0.321, 8.807, 2.141], [4.581, 2.524, 3.58], [7.566, 8.0, 8.796], [3.572, 0.186, 9.817], [10.196, 1.441, 8.492], [8.273, 4.613, 0.951], [8.926, 7.128, 1.913], [0.868, 9.679, 4.709], [5.759, 9.77, 10.199], [0.97, 5.369, 7.325], [6.23, 8.154, 4.285], [8.618, 3.525, 3.419], [10.673, 3.013, 6.433], [2.541, 9.275, 8.036], [3.407, 4.133, 5.665], [6.725, 5.946, 6.955], [2.337, 3.045, 7.924], [6.007, 5.775, 2.001], [4.938, 2.67, 9.885], [9.285, 5.57, 8.491], [4.078, 7.296, 8.891], [7.384, 1.212, 10.634], [8.912, 9.228, 3.879], [2.431, 7.729, 3.718], [10.069, 1.214, 4.585], [5.748, 5.69, 4.605], [0.261, 7.191, 9.753], [4.901, 0.561, 1.047], [9.385, 0.12, 1.793], [2.242, 5.394, 9.655], [8.407, 5.995, 4.205], [8.46, 7.889, 6.183], [2.53, 0.309, 3.643], [5.279, 10.752, 3.554], [2.375, 2.697, 10.409], [8.733, 9.12, 0.07], [8.075, 1.742, 6.556], [6.951, 6.588, 10.606], [2.444, 8.519, 10.458], [6.884, 4.457, 9.524], [2.107, 10.515, 1.209]], "Ta": [[0.797, 2.92, 0.668], [1.432, 3.791, 6.323], [10.378, 8.563, 5.434], [7.682, 9.367, 7.28], [3.644, 9.825, 0.401], [2.553, 0.245, 5.548], [1.983, 9.532, 2.932], [5.012, 4.919, 6.21], [7.5, 6.013, 8.722], [6.352, 4.634, 0.607], [6.115, 1.371, 6.388], [3.538, 3.864, 9.388], [9.163, 1.706, 3.094], [5.679, 0.946, 10.081], [6.907, 8.477, 0.065], [1.451, 6.16, 3.246], [9.857, 1.22, 6.68], [2.949, 3.391, 3.739], [3.349, 6.783, 10.664], [0.232, 5.513, 9.067], [9.048, 5.249, 2.521], [9.338, 9.004, 2.034], [4.024, 8.294, 7.221]], "Ti": [[1.015, 8.672, 8.783], [6.753, 9.903, 3.816], [5.634, 1.479, 2.496], [7.192, 6.776, 5.153]]}}, "run_times": ["melt and quench on the learned potential PET-MAD-S 1.6 (with VASP's single points, to correct its pressure), 6 runs (97 to 100 atoms): 9,171 to 11,998 s each on 4 vCPUs (AMD EPYC).", "r²SCAN+rVV10 relaxation in VASP, 6 runs (97 to 100 atoms): 1,970 to 5,581 s each on 16 vCPUs (AMD EPYC).", "r²SCAN response to a field in VASP, 4 runs (97 to 100 atoms): 1,741 to 3,343 s each on 16 vCPUs (AMD EPYC).", "r²SCAN response to a field in VASP (again, by damped steps, as the Born charges had missed their sum rule) (97 atoms): 2,294 s on 16 vCPUs (Intel Xeon).", "r²SCAN+rVV10 force constants in VASP, 4 runs (97 to 100 atoms): 883 to 1,769 s each on 16 vCPUs (AMD EPYC, Intel Xeon).", "r²SCAN+rVV10 elastic constants in VASP, with no result: 3,223 s on 16 vCPUs (AMD EPYC).", "HSE06 levels in VASP, 4 runs (97 to 100 atoms): 351 to 550 s each on 16 vCPUs (AMD EPYC).", "r²SCAN optical spectrum in VASP, 4 runs (97 to 100 atoms): 695 to 1,198 s each on 16 vCPUs (AMD EPYC, Intel Xeon).", "r²SCAN+rVV10 elastic constants in VASP, 5 runs (97 to 100 atoms): 1,151 to 2,233 s each on 16 vCPUs (AMD EPYC)."]}